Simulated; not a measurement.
{"formula": "ScTaO4", "space_group": "P2/c", "property": "refractive index and optical absorption", "method": {"name": "r²SCAN by independent particles, moved to HSE06's gap, without excitons, local fields, phonons or spin–orbit coupling", "program": "dft", "known_error": "In our tests on 54 crystals with direct gaps over 1.2 eV, it missed the refractive index measured below the gap by 3% on average, while Abbe numbers were about a quarter too high, and absorption near the edge was often only half the measured."}, "notes": ["The onsets share the error of HSE06's gap. In our tests on 35 oxides of early transition metals to which it gave over 4 eV, HSE06's gap was always wider than the measured one, mostly an edge of absorption, by 1.0 eV on average.", "Coordinates of k are in the reciprocal axes of the conventional cell.", "The remaining notes are on the crystal's structure and ground state.", "In a wide-gap oxide of Ti, V, Nb, Ta, Mo or W, the gap in r²SCAN is typically 0 to 15% below the measured edge of absorption, by our tests."], "caution": "The crystal's structure or ground state is in some doubt; see the notes after the results.", "structure": {"cell": {"a": 4.807, "b": 5.69, "c": 5.11, "beta": 91.42}, "sites": [["Sc", "2e", 0, 0.1771, 0.25], ["Ta", "2f", 0.5, 0.6778, 0.25], ["O", "4g", 0.2358, 0.1159, 0.5944], ["O", "4g", 0.2824, 0.3932, 0.0646]], "relaxed_in": "r²SCAN", "starting_structure": "a calculated one from the Materials Project"}, "values": {"refractive_index_at_long_wavelengths": 2.08, "electronic_permittivity": 4.34, "refractive_index_at_589_nm": 2.13, "refractive_index_at_589_nm_by_polarisation": {"along b": 2.08, "at 37° from c": 2.13, "at 38° from a": 2.16}, "birefringence_at_long_wavelengths": 0.081, "birefringence_at_589_nm": 0.087, "abbe_number": 37, "onset_of_direct_absorption_at_1_per_μm_eV": 5.9, "onset_above_band_gap_eV": 0.06, "onset_of_direct_absorption_at_10_per_μm_eV": 6.12, "direct_absorption_at_589_nm_per_μm": 0, "efficiency_of_an_ideal_solar_cell_0.5_μm_thick_by_direct_absorption_percent": 0.0}, "ground_state": {"method": "r²SCAN", "program": "dft", "energy_above_hull_meV_per_atom": 0, "magnetic_order": "none"}, "notes_on_the_results": {"notes": ["Every transition is moved up by 1.17 eV, which makes the least direct gap 5.84 eV, as in HSE06. That is also its band gap.", "The transition across r²SCAN's least direct gap, at a point near k = (0.04, 0.03, 0), is weak: its Kane energy 2|p|²/m is 0.33 eV, as a mean over polarisations. That is summed over the 2 transitions within about 0.03 eV of the lowest. The first transition at that point whose mean Kane energy is 1 eV or more lies 0.51 eV higher.", "Some polarisation reaches 1 per μm at 5.85 eV, and at 5.96 eV all of them do, a spread of 0.11 eV.", "Up to 13 eV, the mean ε₂, smoothed, has peaks of 8.3 at 7.3 eV and 5.1 at 10.5 eV.", "The remaining notes are on the crystal's structure and ground state.", "Learned potentials relaxed some other structures of this formula and put them higher, and DFT didn't calculate them, so one may still be lower."]}, "run_times": {"this_property": ["HSE06 single point with band energies (12 atoms, 40 k-points, bands at 9 k-points): 44 s on 16 vCPUs (Intel Xeon).", "r²SCAN single point with independent-particle optics, 2 runs (12 atoms, 120 k-points): 20 s (1 k-point for the optics, 42 empty bands) and 4.2 min (53 empty bands) on 4 vCPUs (Intel Xeon).", "Together these used 30 vCPU-minutes."]}}